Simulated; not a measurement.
{"formula": "Ta2NbSe4S2", "space_group": "P3m1", "property": "plasma frequency and Fermi velocity", "method": {"name": "r²SCAN+rVV10", "program": "The DFT code and BoltzTraP2 26.3.1", "known_error": "In our tests on 28 metals, its plasma frequencies missed the measured ones by 13% in the median and were mostly too high, most of all in the magnets Fe and FeSn, at 1.7 and 2.6 times the measured."}, "notes": ["BoltzTraP2 interpolated the bands from 920 irreducible k-points. The sums over the Fermi surface are at 300 K, without spin–orbit coupling. The plasma frequency is Drude's, unscreened. All electrons are taken to have one mean free path λ, which isn't calculated. Correlations that make electrons heavier are left out.", "These are the figures of the magnetic order that is given, and can change much with that order.", "The remaining notes are on the crystal's structure and ground state.", "The magnetic orders were compared without spin–orbit coupling, which is strong on Ta, and can change which is lowest.", "r²SCAN+rVV10 can give a metal moments that are too large, or that the real one lacks, and can choose the wrong order."], "caution": "The crystal's structure or ground state is in some doubt; see the notes after the results.", "values": {"plasma_frequency_eV": 1.91, "rms_fermi_velocity_1e5_m_per_s": 2.47, "resistivity_times_mean_free_path_1e-16_ohm_m2": 38.4, "lowest_plasma_frequency_eV": 1.23, "highest_plasma_frequency_eV": 2.17, "resistivity_times_mean_free_path_along_best_axis_1e-16_ohm_m2": 29.9, "resistivity_times_mean_free_path_along_worst_axis_1e-16_ohm_m2": 89.6, "spin_polarisation_of_current_percent": 23}, "structure": {"cell": {"a": 3.417, "c": 19.643}, "sites": [["Ta", "1a", 0, 0, 0], ["Ta", "1b", "1/3", "2/3", 0.3333], ["Nb", "1a", 0, 0, 0.6542], ["Se", "1a", 0, 0, 0.2477], ["Se", "1a", 0, 0, 0.4186], ["Se", "1b", "1/3", "2/3", 0.0856], ["Se", "1b", "1/3", "2/3", 0.9147], ["S", "1b", "1/3", "2/3", 0.576], ["S", "1b", "1/3", "2/3", 0.7322]], "relaxed_in": "r²SCAN+rVV10", "starting_structure": "a calculated one from the Alexandria database"}, "ground_state": {"method": "r²SCAN+rVV10", "program": "dft", "energy_above_hull_meV_per_atom": 37, "magnetic_order": "ferromagnetic", "kind_of_order_is_decided_in_this_method": false}, "notes_on_the_results": {"notes": ["The plasma frequency is 2.17 eV in the ab plane and 1.23 along c, with a root mean square of 1.91.", "The resistivity times λ is 29.9 × 10⁻¹⁶ Ω m² in the ab plane and 89.6 along c, with a harmonic mean of 38.4.", "The mean plasma frequency is 1.49 eV for the majority spin and 1.19 eV for the minority spin, which add in squares. In these sums the two spins have 0.13 and 0.37 states per eV and atom, with root-mean-square velocities of 3.82 and 1.78 × 10⁵ m/s. With one relaxation time, the current's spin polarisation is 23%, in favour of the majority spin.", "The remaining notes are on the crystal's structure and ground state.", "The magnetic order is undecided, since the lowest states are too close to rank with confidence."]}, "run_times": {"this_property": ["r²SCAN+rVV10 single point with band energies, 8 runs (9 atoms, 450 k-points, spin-polarised): from 21 s (bands at 48 k-points) to 63 s (bands at 460 k-points) on 16 vCPUs (AMD EPYC), summing to 6.4 min.", "BoltzTraP2, band interpolation and Boltzmann transport, 4 runs (9 atoms, 7 bands): from 4 s (48 irreducible k-points) to 11 s (920 irreducible k-points) on 4 vCPUs (AMD EPYC), summing to 27 s.", "Together these used 1.7 vCPU-hours."]}}